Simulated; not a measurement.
{"formula": "Sr2GaGeN", "space_group": "P2_1/m", "property": "point defect", "of": {"defect": "Si on Ga's site"}, "method": {"name": "HSE06 supercell at one k-point, with the atoms held where r²SCAN left them after a search in PBEsol, and corrected for its size", "program": "VASP 6.6.1, with our DFT code for the band gap and the permittivities, and pydefect 0.10.1 for the correction", "known_error": "Twenty donors' levels were 0.13 eV from measured ones on average, but the eight deeper than 0.1 eV were 0.3 off and the worst 1.2."}, "notes": ["Charges from +1 to −1 were calculated, in a supercell of 50 atoms whose images lie 10.1 Å apart. There, at one mean-value k-point, away from Γ, VASP relaxed nine defect structures with PBEsol, and then, with r²SCAN, the best at each charge that the defect held. A relaxation stops, often at its first step in the second functional, once it is predicted to gain under 4 meV more in the first or 8 meV in the second, and that gain is counted. One that runs out of steps may have up to 50 meV left. The size correction (after Kumagai and Oba) uses a static permittivity of 15 to 29 by axis.", "Only the nearest neighbours are listed, so longer bonds may be left out.", "A shallow level's depth isn't the hybrid's own, since the model takes its mass and permittivity from the study in r²SCAN."], "caution": "Some of these results are doubtful; see the notes after them.", "values": {"host_band_gap_eV": 0.5, "stable_charges": [1, 0], "transition_levels": [{"charges": "+1/0", "above_valence_band_eV": 0.47, "below_conduction_band_eV": 0.02, "kind": "shallow donor"}]}, "structure": {"cell": {"a": 6.915, "b": 4.065, "c": 8.772, "beta": 108.63}, "sites": [["Sr", "2e", 0.1871, 0.25, 0.3776], ["Sr", "2e", 0.2016, 0.25, 0.9661], ["Ga", "2e", 0.5351, 0.25, 0.7533], ["Ge", "2e", 0.6747, 0.25, 0.2987], ["N", "2e", 0.8224, 0.25, 0.8293]], "relaxed_in": "r²SCAN", "starting_structure": "a calculated one from the Materials Project"}, "ground_state": {"method": "r²SCAN", "program": "our DFT code", "energy_above_hull_meV_per_atom": 0, "magnetic_order": "none"}, "notes_on_the_results": {"notes": ["VASP then ran HSE06 on two of the defect's structures and on the perfect cell, with the atoms held. Those are the states that were stable in r²SCAN or might become so, and the hybrid hasn't tested any other charge. The valence-band top is the perfect cell's highest level, moved by r²SCAN's step from its k-point to the true top, and the gap of 0.5 eV is HSE06's by our DFT code.", "As the Fermi level rises through the gap, the defect's charge goes from +1 to 0. (+1/0) is shallow: no deeper state of its electron was found, and a hydrogen-like model with a calculated band mass of 0.74 free-electron masses binds it by roughly 0.024 eV. No negative state was found to be stable in the gap.", "Counting from the valence-band top, the study from r²SCAN's energies, in the same gap, has (+1/0) shallow, about 0.024 eV from the conduction-band bottom by a hydrogen-like model.", "At a charge of +1, it has 1 N at 1.68 Å and 2 Ge at 2.38 Å, where Ga had 1 N at 1.88 Å and 2 Ge at 2.45 Å.", "In HSE06 some of the charge is in a band at a charge of 0, so that state is left out.", "At a charge of −1 the extra electrons spread widely from each of the search's usual starting structures that settled in PBEsol, whose conduction band lies too low. So three distorted starting structures were relaxed again at a k-point where that band lies 0.33 eV higher. None gave a settled structure with those electrons localised in the gap. A DX centre isn't ruled out.", "These further numbers aren't settled. A state at a charge of 0 isn't counted, since some of the charge is in a band. If it is counted, then by HSE06's own states, at +1 and 0, (+1/0) lies 0.02 eV below the conduction-band bottom. The energy of so spread an electron depends on the cell. At its one k-point, the perfect crystal's lowest empty level lies 0.26 eV above the conduction-band bottom, and the electron gains up to 0.11 eV by exchange with itself.", "The remaining notes are on the crystal's structure and ground state.", "In r²SCAN, a gap as narrow as this crystal's is often half the real one, or less."]}, "run_times": {"this_property": ["Our DFT code, r²SCAN single point (10 atoms, 36 k-points): 8 s on 4 vCPUs (AMD EPYC).", "Our DFT code, HSE06 single point with band energies (10 atoms, 72 k-points, bands at 3 k-points): 1.8 min on 16 vCPUs (AMD EPYC).", "Our DFT code, r²SCAN single point with band energies (10 atoms, 96 k-points, bands at 4 k-points): 13 s on 4 vCPUs (AMD EPYC).", "Our DFT code, r²SCAN DFPT Γ-point phonons, permittivity and Born charges with their ground state (10 atoms, 96 k-points, 672-point k-mesh for the density and further k-points of its own for the field's response): 3.1 min on 16 vCPUs (AMD EPYC).", "pydefect, finite-size charge corrections, 9 runs: 2 to 3 s each on 4 vCPUs, summing to 20 s.", "Its runs, timed or not, include those on the perfect crystal, and the semilocal search for the defect's structures."]}}